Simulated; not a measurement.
{"material": "amorphous Tb₀.₈B₀.₂O₁.₅ on 4H-SiC", "family": "amorphous insulators on GaN and silicon carbide", "design": {"channel": "4H-SiC", "host": "Tb", "guest": "B", "share": 0.2, "nitrogen": 0}, "what": "one cell of amorphous Tb₀.₈B₀.₂O₁.₅", "formula": "Tb32B8O60", "method": "Quenched from the melt with the learned potential PET-MAD, which also gave the vibrations, and relaxed with its cell in r²SCAN (our DFT code). The gap with vibrations is from one snapshot, so its difference from the gap at rest is noisy. A gap is at Γ. It passes over one filled level for every 20 anions, and up to as many empty ones that are spread over fewer than ten atoms. The optical permittivity is from r²SCAN in VASP.", "check_against_measurements": {"summary": "Barriers for holes were compared with 18 photoemission values from three groups, mostly of simple oxides on GaN. A change of insulator within one group's values was 0.63 eV off, against 1.03 eV for predicting no change, but among the metal oxides alone it was hardly better than predicting no change. Barriers for electrons failed the same check (1.6 eV off, no better than no change), and oxynitrides, the interface's own dipole and the other properties are unchecked.", "properties": {"barrier for holes": {"bar": "missed, with an error in a change of 0.63 eV, where 0.5 was allowed and predicting no change gives 1.03", "least_change_taken_as_resolved": "0.65 eV"}}, "failed": {"barrier for electrons": "an error in a change of 1.63 eV, against a bar of 0.50 and 1.60 for predicting no change"}}, "known_limit": "Against 12 measured cases on GaN and SiC, ten of this method's conduction edges were within about 0.8 eV, as often high as low. MgO's was about 3 eV too low, and that of an oxide of Al and Ti 1.5 eV too high. So a change in the barrier for electrons between insulators was no better than predicting none. Where our DFT code holds a lanthanide's 4f shell in the core, it uses pslibrary's PAW files with an added f projector. That projector was set by agreement with VASP, so a repeat in VASP isn't wholly independent.", "caveats": ["The learned potential treated Tb as Y. DFT has Tb with its 4f shell in the core, so the edges leave out any 4f levels.", "By our own rule, a cell is partly crystallised if its cations' strongest Bragg peak is over half a perfect crystal's. Glassy ones have 0.15 to 0.4 of it, and some lie between.", "The hybrid's gaps of these glasses can miss those of real films by about 2 eV either way. Silica's is 9.9 eV against a measured 8.9 (Afanas'ev and Stesmans, 2000), and MgO's barriers on GaN are 2.3 eV for holes and 0.1 for electrons, against a measured 1.2 and 2.8 (Supardan and colleagues, 2019)."], "quench_ps": 14.1, "partly_crystallised": false, "density_g_cm3": 7.044, "optical_permittivity_zz": 3.564, "gap_ev": {"r2scan": 4.02, "hse06": 5.024, "dielectric_dependent_pbe0": 6.031, "dielectric_dependent_pbe0_with_vibrations": 5.616}, "cations": {"B": {"anions_around": 3.0, "median_bond_angstrom": 1.377}, "Tb": {"anions_around": 6.375, "median_bond_angstrom": 2.314}}, "largest_force_left_ev_angstrom": 0.047, "structure_from_learned_potential": {"lattice_angstrom": [[11.368, 0.0, 0.0], [0.0, 11.368, 0.0], [0.0, 0.0, 11.368]], "sites_fractional": [["B", 0.8038, 0.6722, 0.8431], ["O", 0.6982, 0.3573, 0.6216], ["O", 0.3963, 0.2834, 0.3933], ["Tb", 0.9237, 0.9158, 0.7489], ["Tb", 0.2141, 0.2992, 0.0411], ["Tb", 0.2893, 0.5289, 0.8103], ["Tb", 0.0174, 0.3282, 0.2715], ["Tb", 0.275, 0.8801, 0.6427], ["O", 0.2935, 0.4653, 0.9947], ["O", 0.277, 0.9493, 0.9466], ["O", 0.5995, 0.3312, 0.1934], ["Tb", 0.671, 0.7289, 0.0356], ["O", 0.8216, 0.1349, 0.9575], ["Tb", 0.6734, 0.0118, 0.9295], ["O", 0.1855, 0.9897, 0.5047], ["Tb", 0.474, 0.1756, 0.2139], ["Tb", 0.2282, 0.6041, 0.1417], ["O", 0.3154, 0.731, 0.0366], ["B", 0.2905, 0.2921, 0.3294], ["Tb", 0.1684, 0.782, 0.9114], ["O", 0.4289, 0.259, 0.023], ["O", 0.1868, 0.7412, 0.2778], ["Tb", 0.6052, 0.4758, 0.7384], ["O", 0.5508, 0.851, 0.9362], ["Tb", 0.0087, 0.1109, 0.9461], ["B", 0.937, 0.5815, 0.4253], ["O", 0.1982, 0.5536, 0.613], ["O", 0.3967, 0.516, 0.2186], ["Tb", 0.6897, 0.9499, 0.2353], ["B", 0.4372, 0.532, 0.3293], ["B", 0.5221, 0.2412, 0.9462], ["O", 0.0632, 0.6838, 0.0683], ["Tb", 0.6297, 0.9786, 0.5955], ["O", 0.9932, 0.6737, 0.4842], ["B", 0.0599, 0.0914, 0.2202], ["Tb", 0.4187, 0.8839, 0.0781], ["O", 0.356, 0.5504, 0.4204], ["Tb", 0.8606, 0.3916, 0.54], ["O", 0.6077, 0.3281, 0.938], ["O", 0.6855, 0.6479, 0.836], ["Tb", 0.5706, 0.2834, 0.5002], ["O", 0.5182, 0.1329, 0.6004], ["O", 0.4586, 0.3705, 0.6408], ["O", 0.0389, 0.3232, 0.9297], ["O", 0.3786, 0.9988, 0.2346], ["Tb", 0.9588, 0.8386, 0.1132], ["Tb", 0.0309, 0.6266, 0.693], ["O", 0.5521, 0.545, 0.364], ["O", 0.313, 0.7272, 0.7772], ["O", 0.318, 0.7912, 0.4729], ["O", 0.2955, 0.0377, 0.758], ["O", 0.8041, 0.1529, 0.2467], ["Tb", 0.3988, 0.1982, 0.7319], ["O", 0.9419, 0.4563, 0.6988], ["O", 0.0546, 0.1771, 0.1323], ["Tb", 0.5046, 0.7383, 0.785], ["Tb", 0.9867, 0.5072, 0.0052], ["O", 0.8536, 0.8443, 0.2782], ["O", 0.8654, 0.7191, 0.7499], ["O", 0.0963, 0.8174, 0.7116], ["O", 0.0066, 0.1019, 0.7429], ["O", 0.8618, 0.4026, 0.1498], ["O", 0.0818, 0.9754, 0.1949], ["O", 0.5232, 0.1472, 0.8707], ["O", 0.288, 0.2499, 0.2177], ["O", 0.5505, 0.6215, 0.6304], ["Tb", 0.5044, 0.721, 0.482], ["O", 0.2428, 0.3315, 0.7204], ["Tb", 0.489, 0.4584, 0.0478], ["B", 0.7333, 0.1957, 0.3318], ["O", 0.8832, 0.948, 0.553], ["Tb", 0.1929, 0.6533, 0.4414], ["O", 0.1113, 0.5879, 0.8597], ["Tb", 0.022, 0.0803, 0.5246], ["O", 0.4752, 0.5448, 0.864], ["O", 0.6412, 0.5597, 0.1081], ["O", 0.816, 0.5841, 0.4178], ["Tb", 0.7083, 0.4792, 0.2602], ["O", 0.9953, 0.2649, 0.5499], ["O", 0.4851, 0.8621, 0.6355], ["Tb", 0.2331, 0.9243, 0.3296], ["O", 0.7756, 0.8917, 0.0587], ["O", 0.7546, 0.3046, 0.3866], ["O", 0.8534, 0.6541, 0.953], ["O", 0.9971, 0.4842, 0.3958], ["Tb", 0.7486, 0.2548, 0.083], ["O", 0.5704, 0.8148, 0.1803], ["O", 0.6502, 0.851, 0.4452], ["B", 0.2619, 0.0436, 0.8758], ["O", 0.01, 0.9146, 0.9357], ["O", 0.1087, 0.439, 0.1461], ["Tb", 0.2926, 0.4024, 0.5426], ["O", 0.6039, 0.0808, 0.1055], ["O", 0.2131, 0.1471, 0.9141], ["O", 0.7285, 0.9533, 0.7549], ["Tb", 0.8328, 0.7954, 0.4513], ["O", 0.1952, 0.3412, 0.3826], ["O", 0.6348, 0.1315, 0.3687], ["Tb", 0.054, 0.299, 0.7381], ["O", 0.0479, 0.1307, 0.3329]]}, "structure_after_r2scan": {"lattice_angstrom": [[11.378, 0.052, -0.118], [0.052, 11.298, 0.433], [-0.118, 0.433, 11.263]], "sites_fractional": [["B", 0.8001, 0.6749, 0.7932], ["O", 0.6946, 0.3666, 0.6242], ["O", 0.3936, 0.2729, 0.3962], ["Tb", 0.9202, 0.9177, 0.7625], ["Tb", 0.219, 0.2904, 0.0445], ["Tb", 0.2917, 0.531, 0.804], ["Tb", 0.0077, 0.345, 0.2842], ["Tb", 0.2705, 0.8923, 0.6425], ["O", 0.295, 0.4594, 0.9984], ["O", 0.2782, 0.9401, 0.9572], ["O", 0.6109, 0.3188, 0.1975], ["Tb", 0.6855, 0.7298, 0.0277], ["O", 0.8203, 0.1325, 0.9516], ["Tb", 0.6703, 0.0156, 0.9318], ["O", 0.1812, 0.0165, 0.5088], ["Tb", 0.4817, 0.1623, 0.2259], ["Tb", 0.2189, 0.5745, 0.1665], ["O", 0.3053, 0.7161, 0.064], ["B", 0.2867, 0.2739, 0.3348], ["Tb", 0.1677, 0.7713, 0.9228], ["O", 0.4296, 0.2512, 0.0378], ["O", 0.1449, 0.8038, 0.2768], ["Tb", 0.5967, 0.4802, 0.7344], ["O", 0.5494, 0.8461, 0.9424], ["Tb", 0.0078, 0.1013, 0.9653], ["B", 0.9791, 0.5759, 0.3926], ["O", 0.1969, 0.5687, 0.6088], ["O", 0.4025, 0.4918, 0.2208], ["Tb", 0.7013, 0.93, 0.2413], ["B", 0.4383, 0.5219, 0.3294], ["B", 0.5201, 0.2362, 0.9585], ["O", 0.0572, 0.6652, 0.075], ["Tb", 0.6371, 0.9911, 0.5875], ["O", 0.9847, 0.6526, 0.483], ["B", 0.0242, 0.1134, 0.2151], ["Tb", 0.4198, 0.8623, 0.0922], ["O", 0.3513, 0.5806, 0.3951], ["Tb", 0.8576, 0.4019, 0.5498], ["O", 0.604, 0.3227, 0.9424], ["O", 0.6873, 0.6497, 0.8255], ["Tb", 0.5685, 0.2988, 0.4958], ["O", 0.526, 0.1431, 0.6144], ["O", 0.4529, 0.3818, 0.6348], ["O", 0.0478, 0.3166, 0.9301], ["O", 0.3937, 0.9834, 0.2396], ["Tb", 0.9856, 0.8306, 0.1458], ["Tb", 0.0242, 0.6292, 0.697], ["O", 0.5475, 0.5007, 0.3806], ["O", 0.3118, 0.7347, 0.7823], ["O", 0.311, 0.8236, 0.4634], ["O", 0.293, 0.039, 0.7638], ["O", 0.7964, 0.1284, 0.2747], ["Tb", 0.4004, 0.2006, 0.7333], ["O", 0.9456, 0.4506, 0.7098], ["O", 0.9811, 0.2039, 0.1387], ["Tb", 0.5053, 0.747, 0.7813], ["Tb", 0.9863, 0.4978, 0.9927], ["O", 0.867, 0.829, 0.2981], ["O", 0.8325, 0.7152, 0.6785], ["O", 0.0836, 0.822, 0.7027], ["O", 0.9997, 0.1003, 0.7425], ["O", 0.8584, 0.4098, 0.1428], ["O", 0.0652, 0.0144, 0.1648], ["O", 0.5147, 0.1446, 0.8853], ["O", 0.2772, 0.2109, 0.2347], ["O", 0.5356, 0.6333, 0.6237], ["Tb", 0.4937, 0.7483, 0.4718], ["O", 0.2446, 0.3363, 0.7154], ["Tb", 0.4913, 0.4534, 0.0479], ["B", 0.7315, 0.1809, 0.3548], ["O", 0.8663, 0.9678, 0.5578], ["Tb", 0.1862, 0.6879, 0.4349], ["O", 0.1202, 0.585, 0.8618], ["Tb", 0.0126, 0.0942, 0.529], ["O", 0.4757, 0.5497, 0.864], ["O", 0.6405, 0.5594, 0.1024], ["O", 0.8771, 0.5138, 0.375], ["Tb", 0.7095, 0.467, 0.2573], ["O", 0.006, 0.2862, 0.5371], ["O", 0.4825, 0.875, 0.6226], ["Tb", 0.2214, 0.9752, 0.3228], ["O", 0.7886, 0.8845, 0.0674], ["O", 0.7629, 0.2891, 0.4003], ["O", 0.8882, 0.6623, 0.8776], ["O", 0.0778, 0.5488, 0.3341], ["Tb", 0.7651, 0.2375, 0.0967], ["O", 0.5836, 0.7916, 0.1865], ["O", 0.6574, 0.8543, 0.4432], ["B", 0.26, 0.0381, 0.8824], ["O", 0.0163, 0.9063, 0.9431], ["O", 0.109, 0.418, 0.1381], ["Tb", 0.2839, 0.4174, 0.5332], ["O", 0.6168, 0.0782, 0.1144], ["O", 0.208, 0.1401, 0.9176], ["O", 0.7223, 0.9442, 0.7628], ["Tb", 0.8394, 0.8003, 0.4845], ["O", 0.1964, 0.3375, 0.3759], ["O", 0.6276, 0.1279, 0.395], ["Tb", 0.0618, 0.2909, 0.7423], ["O", 0.0445, 0.1321, 0.3311]]}, "run_times": ["r²SCAN and HSE06 on the channel's crystal in our DFT code (8 atoms): 8 s on 16 vCPUs (Intel Xeon).", "melt, quench and vibrations of the glass with PET-MAD, 6 runs (100 atoms): 1,141 to 2,041 s each on 4 vCPUs (AMD EPYC, Intel Xeon).", "r²SCAN relaxation of the glass in our DFT code, 6 runs (100 atoms): 145 to 652 s each on 16 vCPUs (AMD EPYC).", "levels of the glass in our DFT code, once with HSE06 and twice with dielectric-dependent PBE0, 6 runs (100 atoms): 186 to 471 s each on 16 vCPUs (AMD EPYC, Intel Xeon).", "melt and quench of the insulator on the channel with PET-MAD, 10 runs (280 atoms): 829 to 5,136 s each on 16 vCPUs (AMD EPYC, Intel Xeon).", "r²SCAN relaxation of the stack in our DFT code, 10 runs (376 atoms): 219 to 445 s each on 16 vCPUs (AMD EPYC)."]}